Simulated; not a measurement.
{"formula": "LiGd2Ru", "space_group": "Fm-3m", "property": "Bader charges", "method": {"name": "r²SCAN, with Bader's analysis of the density", "program": "our DFT code", "known_error": "In our tests on over 100 crystals, our DFT code's and VASP's mean charges of an element differed by 0.01 e in the median, and by about 0.3 e at most, in perchlorates, where our DFT code's match a calculation with all the electrons."}, "notes": ["A Bader charge is not an oxidation state: in a salt it's usually smaller, and in an alloy it also counts how the atoms share the space.", "Our own script averages the atoms' charges, and gives any maximum of the density on a bond between two like atoms of a non-metal or metalloid to those atoms.", "Electrons between the atoms, as in an electride, count as an atom's unless the density has a maximum there.", "The remaining notes are on the crystal's structure and ground state.", "r²SCAN can give a metal moments that are too large, or that the real one lacks, and can choose the wrong order."], "values": {"mean_charges_e": {"Li": 0.82, "Gd": 0.99, "Ru": -2.79}, "mean_basin_volumes_Å3": {"Li": 3.7, "Gd": 21.9, "Ru": 38.3}}, "structure": {"cell": {"a": 7}, "sites": [["Li", "4a", 0, 0, 0], ["Gd", "8c", 0.25, 0.25, 0.25], ["Ru", "4b", 0.5, 0.5, 0.5]], "relaxed_in": "r²SCAN", "starting_structure": "a calculated one from the Materials Project"}, "ground_state": {"method": "r²SCAN", "program": "our DFT code", "energy_above_hull_meV_per_atom": 16, "magnetic_order": "ferromagnetic"}, "run_times": {"this_property": ["Our DFT code, r²SCAN single point with Bader charges (4 atoms, 14×14×14 k-mesh, spin-polarised): 48 s on 4 vCPUs (Intel Xeon)."]}}